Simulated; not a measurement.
{"material": "Ti₄P₃ on AlN(000-1)", "family": "contacts to nitride semiconductors", "design": {"semiconductor": "AlN", "face": "(000-1)", "contact": "Ti4P3"}, "name": "Ti₄P₃ on AlN(000-1)", "semiconductor": "AlN", "semiconductor_face": "(000-1)", "contact": "Ti4P3", "contact_structure": "relaxed from COD 1539452", "contact_space_group": "I-43d", "spin": "none, so any magnetic order is left out", "terminating_element": null, "segregated_element": null, "method": "Periodic cells of alternating semiconductor and contact, each with two interfaces and its own orientation of the contact, which takes the strain. The learned potential PET-MAD chose each cell's endings and arrangement. Our DFT code then relaxed all but the semiconductor's middle in r²SCAN (PAW, 480 eV). A barrier joins r²SCAN's Fermi level to the bulk's HSE06 band edges through the electrostatic potential in that middle, with spin–orbit coupling in the valence edge. It is the named face's, and the interface energy is the mean of that face's and the opposite one's. The interface energy is against the bulk semiconductor and the strained contact, whose strain energy is the learned potential's, at the chemical potentials given, which are in the middle of any range that is left free, and against the pure element for any added atoms. That with no reservoir has each cell at the potentials that favour it least, of those that the two crystals allow. A relaxation has settled once its forces are under 0.12 eV/Å and the next step promises under 0.03 eV, or once they are under 0.35 eV/Å and two steps have gained under 0.03 eV.", "check_against_measurements": {"summary": "This method failed its comparison with measurements on such contacts. Against published electron barriers of 13 contacts on GaN and AlN, it was 1.16 eV off (root mean square), though studies of n-type and p-type layers differ by more than that among themselves. Within one study, the difference between two contacts was 1.00 eV off, which is worse than the 0.42 eV of predicting none. AlGaN₂, BN, most compounds and interface energies are unchecked. That comparison came before the search was made to favour stoichiometric faces, and a rerun of most of its cases was still worse than predicting none. The calculated gaps of GaN and AlN are 3.15 and 5.61 eV, against a measured 3.43 (Liu et al., MRS Proceedings) and 6.02 (Physical Review B 82, 075208, 2010). So these values are this method's, and aren't known to be a real contact's.", "properties": {}}, "notes": ["with one cell, the barrier is that of the arrangement found, and another search could give a different one", "on this polar face the barrier is rough, as the potential's slope in the semiconductor's middle is followed in a straight line to the face", "every interface is clean and at 0 K; the search lets the outer 3 to 4 Å of each crystal mix, which for a reactive metal can take up most or all of the contact, as that may be only 11 Å thick", "the search is short and can miss the lowest arrangement, and the barriers have no image lowering or band bending", "the k-mesh is shifted to leave out the zone's centre, so states at a band's very edge aren't sampled; a negative barrier means that the Fermi level lies in the band, and its size is rough", "VASP supplied the band edges' small steps from the k-mesh to the true extrema, and the spin–orbit shift", "in choosing the cells, any more or less N than a stoichiometric face has was priced at whichever end of the semiconductor's range of chemical potentials favours it least", "the search could add or remove outer atoms, so the element that meets the contact needn't be the one that usually ends this face"], "electron_barrier_eV": 1.89, "hole_barrier_eV": 3.72, "hse06_band_gap_eV": 5.61, "interface_energy_J_per_m2": 2.1, "interface_energy_with_no_reservoir_J_per_m2": 2.1, "values_are": "means over the cells", "cells_without_a_result": 0, "barrier_standard_error_eV": 0.27, "barrier_standard_error_is": "from the 0.27 eV by which such a contact's cells usually scatter", "chemical_potentials_against_the_elements_eV": {"Al": -1.63, "N": -1.63, "Ti": -1.1, "P": -1.47}, "cells": [{"contact_face": "(211)", "contact_strains_percent": [2.6, -3.2], "area_angstrom2": 66.8, "formula": "Al72N72P24Ti32", "electron_barrier_eV": 1.89, "hole_barrier_eV": 3.72, "interface_energy_J_per_m2": 2.1, "rough_electron_barrier_at_the_opposite_face_eV": 2.35, "k_mesh": [4, 4, 1], "largest_force_eV_per_angstrom": 0.109, "relaxation_settled": true, "thickest_mixed_layer_angstrom": 0.0, "contact_atoms": 56, "contact_atoms_over_3.6_angstrom_from_the_semiconductors": 36, "structure_from_the_learned_potential": {"lattice_angstrom": [[6.212, 0.0, 0.0], [0.0, 10.759, 0.0], [2.139, -3.914, 35.216]], "species": ["P", "P", "Ti", "Ti", "Ti", "Ti", "Ti", "Ti", "P", "P", "Ti", "Ti", "P", "P", "P", "P", "Al", "Al", "Al", "Al", "Al", "Al", "Al", "Al", "N", "N", "N", "N", "N", "N", "N", "N", "Al", "Al", "Al", "Al", "Al", "Al", "Al", "Al", "N", "N", "N", "N", "N", "N", "N", "N", "Al", "Al", "Al", "Al", "Al", "Al", "Al", "Al", "N", "N", "N", "N", "N", "N", "N", "N", "Al", "Al", "Al", "Al", "Al", "Al", "Al", "Al", "N", "N", "N", "N", "N", "N", "N", "N", "Al", "Al", "Al", "Al", "Al", "Al", "Al", "Al", "N", "N", "N", "N", "N", "N", "N", "N", "Al", "Al", "Al", "Al", "Al", "Al", "Al", "Al", "N", "N", "N", "N", "N", "N", "N", "N", "Al", "Al", "Al", "Al", "Al", "Al", "Al", "Al", "N", "N", "N", "N", "N", "N", "N", "N", "Al", "Al", "Al", "Al", "Al", "Al", "Al", "Al", "N", "N", "N", "N", "N", "N", "N", "N", "Al", "Al", "Al", "Al", "Al", "Al", "Al", "Al", "N", "N", "N", "N", "N", "N", "N", "N", "Ti", "Ti", "Ti", "Ti", "Ti", "Ti", "P", "P", "P", "P", "Ti", "Ti", "P", "P", "Ti", "Ti", "Ti", "Ti", "Ti", "Ti", "P", "P", "Ti", "Ti", "P", "P", "P", "P", "Ti", "Ti", "Ti", "Ti", "Ti", "Ti", "P", "P", "Ti", "Ti", "P", "P"], "cartesian_positions_angstrom": [[5.279, 4.296, -15.254], [2.148, 1.583, -15.232], [4.023, 0.269, -14.407], [0.914, 5.671, -14.383], [2.983, 3.701, -14.262], [6.094, 2.176, -14.234], [4.859, 8.33, -13.559], [1.777, 8.29, -13.541], [3.119, 6.155, -13.042], [6.202, 10.474, -13.023], [5.131, 4.729, -12.863], [2.013, 1.123, -12.752], [4.209, 2.365, -12.586], [1.137, 3.54, -12.573], [3.307, 9.795, -12.327], [0.11, 6.944, -12.177], [6.218, 10.746, -10.352], [4.681, 8.073, -10.288], [1.526, 8.011, -10.262], [1.519, 2.796, -10.27], [3.135, 5.408, -10.204], [4.615, 2.679, -10.242], [0.01, 5.435, -10.16], [3.156, 10.684, -10.151], [1.571, 0.927, -9.834], [0.01, 8.993, -9.7], [4.7, 0.878, -9.687], [3.09, 3.618, -9.668], [1.595, 6.248, -9.612], [4.651, 6.306, -9.618], [6.154, 3.609, -9.654], [3.091, 8.876, -9.615], [1.552, 0.908, -7.783], [0.004, 8.972, -7.751], [4.678, 0.894, -7.749], [3.102, 3.596, -7.732], [1.567, 6.271, -7.695], [3.102, 8.932, -7.714], [6.19, 3.592, -7.728], [4.656, 6.286, -7.698], [3.102, 10.761, -7.232], [1.544, 2.687, -7.207], [0.02, 0.008, -7.2], [0.001, 5.379, -7.168], [4.646, 2.681, -7.184], [1.539, 8.066, -7.161], [4.673, 8.079, -7.158], [3.114, 5.374, -7.146], [0.001, 5.378, -5.25], [1.549, 8.071, -5.249], [0.008, 0.002, -5.268], [1.551, 2.686, -5.269], [3.109, 5.377, -5.24], [4.665, 8.075, -5.248], [3.105, 10.761, -5.279], [4.655, 2.685, -5.262], [4.661, 6.278, -4.686], [6.214, 8.974, -4.686], [4.659, 0.891, -4.704], [6.21, 3.581, -4.697], [1.552, 6.275, -4.686], [3.105, 8.971, -4.698], [1.557, 0.896, -4.7], [3.102, 3.579, -4.692], [4.659, 6.276, -2.781], [6.212, 8.966, -2.781], [4.659, 0.897, -2.781], [6.212, 3.586, -2.781], [1.553, 6.276, -2.781], [3.106, 8.966, -2.781], [1.553, 0.897, -2.781], [3.106, 3.586, -2.781], [0.0, 5.38, -2.193], [1.553, 8.069, -2.193], [0.0, 0.0, -2.193], [1.553, 2.69, -2.193], [3.106, 5.38, -2.193], [4.659, 8.069, -2.193], [3.106, 10.759, -2.193], [4.659, 2.69, -2.193], [0.0, 5.38, -0.294], [1.553, 8.069, -0.294], [0.0, 0.0, -0.294], [1.553, 2.69, -0.294], [3.106, 5.38, -0.294], [4.659, 8.069, -0.294], [3.106, 10.759, -0.294], [4.659, 2.69, -0.294], [4.659, 6.276, 0.294], [6.212, 8.966, 0.294], [4.659, 0.897, 0.294], [6.212, 3.586, 0.294], [1.553, 6.276, 0.294], [3.106, 8.966, 0.294], [1.553, 0.897, 0.294], [3.106, 3.586, 0.294], [4.659, 6.276, 2.193], [6.212, 8.966, 2.193], [4.659, 0.897, 2.193], [6.212, 3.586, 2.193], [1.553, 6.276, 2.193], [3.106, 8.966, 2.193], [1.553, 0.897, 2.193], [3.106, 3.586, 2.193], [0.0, 5.38, 2.781], [1.553, 8.069, 2.781], [0.0, 0.0, 2.781], [1.553, 2.69, 2.781], [3.106, 5.38, 2.781], [4.659, 8.069, 2.781], [3.106, 10.759, 2.781], [4.659, 2.69, 2.781], [0.003, 5.38, 4.664], [1.557, 8.072, 4.669], [-0.005, -0.003, 4.679], [1.551, 2.688, 4.67], [3.113, 5.381, 4.671], [4.661, 8.073, 4.667], [3.101, 10.757, 4.668], [4.661, 2.688, 4.661], [4.671, 6.284, 5.283], [6.213, 8.954, 5.291], [4.645, 0.9, 5.282], [6.206, 3.589, 5.296], [1.553, 6.278, 5.275], [3.11, 8.965, 5.308], [1.551, 0.896, 5.284], [3.111, 3.581, 5.27], [3.118, 3.578, 7.139], [1.563, 6.283, 7.144], [4.681, 6.295, 7.158], [1.535, 0.893, 7.163], [4.63, 0.894, 7.159], [0.0, 8.952, 7.175], [6.204, 3.591, 7.179], [3.114, 8.965, 7.199], [3.126, 5.379, 7.696], [6.179, 10.752, 7.711], [1.559, 2.706, 7.761], [0.019, 5.392, 7.812], [1.566, 8.057, 7.821], [3.083, 0.0, 7.83], [4.656, 2.681, 7.834], [4.663, 8.067, 7.855], [3.157, 5.384, 9.52], [6.152, 10.74, 9.558], [1.576, 2.678, 9.608], [0.059, 5.455, 9.676], [1.56, 8.05, 9.697], [3.004, 0.047, 9.712], [4.605, 2.633, 9.721], [4.725, 8.066, 9.754], [1.393, 0.93, 10.192], [0.058, 9.018, 10.282], [3.108, 3.655, 10.29], [4.641, 6.222, 10.324], [1.679, 6.232, 10.333], [4.651, 0.826, 10.368], [0.023, 3.599, 10.389], [3.093, 8.971, 10.477], [1.74, 4.408, 11.778], [4.805, 4.582, 11.838], [0.085, 1.77, 11.914], [3.13, 7.051, 11.938], [4.304, 10.102, 12.066], [1.053, 9.645, 12.158], [2.35, 0.946, 12.837], [5.353, 7.904, 12.87], [0.152, 3.73, 13.563], [3.204, 5.126, 13.574], [0.884, 6.37, 13.662], [4.033, 2.493, 13.663], [5.401, 0.435, 13.907], [2.221, 8.424, 13.932], [1.02, 1.725, 14.851], [4.084, 7.079, 14.859], [3.122, 10.477, 14.96], [6.177, 9.133, 14.961], [5.011, 4.412, 15.53], [1.904, 4.424, 15.53], [3.268, 2.434, 15.903], [0.149, 6.398, 15.911], [5.137, 0.971, 16.532], [2.014, 7.864, 16.535], [4.339, 9.08, 16.561], [1.246, 10.5, 16.554], [3.262, 5.75, 17.063], [0.165, 3.078, 17.055], [2.006, 1.694, 17.851], [5.1, 7.131, 17.86], [0.954, 5.177, 18.15], [4.061, 3.653, 18.146], [2.975, 9.825, 18.442], [6.08, 9.754, 18.431], [1.234, 7.759, 18.858], [4.332, 1.066, 18.858], [3.026, 6.3, 19.761], [6.137, 2.514, 19.737], [2.209, 3.786, 19.761], [5.311, 5.04, 19.765]]}, "structure_relaxed_in_r2scan": {"lattice_angstrom": [[6.212, 0.0, 0.0], [0.0, 10.759, 0.0], [2.133, -4.274, 35.241]], "species": ["P", "P", "Ti", "Ti", "Ti", "Ti", "Ti", "Ti", "P", "P", "Ti", "Ti", "P", "P", "P", "P", "Al", "Al", "Al", "Al", "Al", "Al", "Al", "Al", "N", "N", "N", "N", "N", "N", "N", "N", "Al", "Al", "Al", "Al", "Al", "Al", "Al", "Al", "N", "N", "N", "N", "N", "N", "N", "N", "Al", "Al", "Al", "Al", "Al", "Al", "Al", "Al", "N", "N", "N", "N", "N", "N", "N", "N", "Al", "Al", "Al", "Al", "Al", "Al", "Al", "Al", "N", "N", "N", "N", "N", "N", "N", "N", "Al", "Al", "Al", "Al", "Al", "Al", "Al", "Al", "N", "N", "N", "N", "N", "N", "N", "N", "Al", "Al", "Al", "Al", "Al", "Al", "Al", "Al", "N", "N", "N", "N", "N", "N", "N", "N", "Al", "Al", "Al", "Al", "Al", "Al", "Al", "Al", "N", "N", "N", "N", "N", "N", "N", "N", "Al", "Al", "Al", "Al", "Al", "Al", "Al", "Al", "N", "N", "N", "N", "N", "N", "N", "N", "Al", "Al", "Al", "Al", "Al", "Al", "Al", "Al", "N", "N", "N", "N", "N", "N", "N", "N", "Ti", "Ti", "Ti", "Ti", "Ti", "Ti", "P", "P", "P", "P", "Ti", "Ti", "P", "P", "Ti", "Ti", "Ti", "Ti", "Ti", "Ti", "P", "P", "Ti", "Ti", "P", "P", "P", "P", "Ti", "Ti", "Ti", "Ti", "Ti", "Ti", "P", "P", "Ti", "Ti", "P", "P"], "cartesian_positions_angstrom": [[5.174, 4.516, -15.266], [2.062, 1.788, -15.241], [3.947, 0.473, -14.411], [0.84, 5.871, -14.413], [2.848, 3.845, -14.261], [5.985, 2.457, -14.24], [4.847, 8.577, -13.561], [1.74, 8.451, -13.535], [3.032, 6.362, -13.02], [6.159, 10.613, -12.977], [5.036, 4.965, -12.855], [1.906, 1.311, -12.744], [4.089, 2.544, -12.578], [1.005, 3.725, -12.509], [3.232, 9.97, -12.36], [0.044, 7.128, -12.219], [6.209, 10.767, -10.367], [4.698, 8.074, -10.315], [1.52, 8.012, -10.318], [1.519, 2.797, -10.243], [3.148, 5.404, -10.275], [4.61, 2.72, -10.258], [-0.004, 5.366, -10.293], [3.148, 10.706, -10.169], [1.562, 0.928, -9.773], [0.018, 9.01, -9.69], [4.69, 0.903, -9.682], [3.081, 3.628, -9.633], [1.578, 6.232, -9.666], [4.665, 6.299, -9.635], [6.16, 3.579, -9.596], [3.095, 8.884, -9.641], [1.548, 0.91, -7.804], [0.005, 8.977, -7.784], [4.675, 0.903, -7.776], [3.098, 3.606, -7.743], [1.558, 6.266, -7.767], [3.101, 8.928, -7.76], [6.19, 3.591, -7.73], [4.66, 6.285, -7.748], [3.103, 10.754, -7.218], [1.547, 2.685, -7.176], [0.013, 0.008, -7.184], [0.001, 5.385, -7.156], [4.64, 2.683, -7.157], [1.539, 8.06, -7.166], [4.672, 8.08, -7.161], [3.109, 5.389, -7.144], [-0.0, 5.382, -5.265], [1.548, 8.068, -5.271], [0.005, 0.003, -5.28], [1.552, 2.687, -5.275], [3.106, 5.386, -5.258], [4.663, 8.075, -5.269], [3.103, 10.763, -5.295], [4.65, 2.688, -5.266], [4.662, 6.282, -4.672], [6.213, 8.973, -4.677], [4.658, 0.892, -4.685], [6.21, 3.583, -4.679], [1.55, 6.278, -4.67], [3.104, 8.973, -4.688], [1.555, 0.897, -4.682], [3.1, 3.588, -4.674], [4.659, 6.276, -2.781], [6.212, 8.966, -2.781], [4.659, 0.897, -2.781], [6.212, 3.586, -2.781], [1.553, 6.276, -2.781], [3.106, 8.966, -2.781], [1.553, 0.897, -2.781], [3.106, 3.586, -2.781], [0.0, 5.38, -2.193], [1.553, 8.069, -2.193], [0.0, 0.0, -2.193], [1.553, 2.69, -2.193], [3.106, 5.38, -2.193], [4.659, 8.069, -2.193], [3.106, 10.759, -2.193], [4.659, 2.69, -2.193], [0.0, 5.38, -0.294], [1.553, 8.069, -0.294], [0.0, 0.0, -0.294], [1.553, 2.69, -0.294], [3.106, 5.38, -0.294], [4.659, 8.069, -0.294], [3.106, 10.759, -0.294], [4.659, 2.69, -0.294], [4.659, 6.276, 0.294], [6.212, 8.966, 0.294], [4.659, 0.897, 0.294], [6.212, 3.586, 0.294], [1.553, 6.276, 0.294], [3.106, 8.966, 0.294], [1.553, 0.897, 0.294], [3.106, 3.586, 0.294], [4.659, 6.276, 2.193], [6.212, 8.966, 2.193], [4.659, 0.897, 2.193], [6.212, 3.586, 2.193], [1.553, 6.276, 2.193], [3.106, 8.966, 2.193], [1.553, 0.897, 2.193], [3.106, 3.586, 2.193], [0.0, 5.38, 2.781], [1.553, 8.069, 2.781], [0.0, 0.0, 2.781], [1.553, 2.69, 2.781], [3.106, 5.38, 2.781], [4.659, 8.069, 2.781], [3.106, 10.759, 2.781], [4.659, 2.69, 2.781], [0.0, 5.38, 4.673], [1.556, 8.068, 4.679], [-0.006, -0.005, 4.69], [1.547, 2.687, 4.682], [3.109, 5.381, 4.684], [4.659, 8.07, 4.677], [3.096, 10.754, 4.684], [4.658, 2.685, 4.667], [4.668, 6.282, 5.269], [6.214, 8.952, 5.273], [4.644, 0.899, 5.265], [6.2, 3.591, 5.275], [1.549, 6.277, 5.269], [3.108, 8.96, 5.294], [1.547, 0.896, 5.273], [3.111, 3.579, 5.25], [3.118, 3.577, 7.134], [1.555, 6.283, 7.163], [4.678, 6.293, 7.163], [1.525, 0.894, 7.18], [4.632, 0.885, 7.161], [0.003, 8.946, 7.176], [6.196, 3.595, 7.172], [3.113, 8.956, 7.207], [3.122, 5.375, 7.667], [6.173, 10.737, 7.696], [1.552, 2.72, 7.705], [0.007, 5.386, 7.789], [1.559, 8.057, 7.806], [3.082, -0.003, 7.771], [4.655, 2.673, 7.796], [4.671, 8.061, 7.816], [3.144, 5.376, 9.512], [6.177, 10.72, 9.577], [1.566, 2.696, 9.575], [0.024, 5.442, 9.689], [1.574, 8.07, 9.733], [2.978, 0.03, 9.668], [4.612, 2.629, 9.711], [4.717, 8.063, 9.75], [1.412, 0.961, 10.066], [0.049, 9.006, 10.301], [3.103, 3.645, 10.228], [4.616, 6.223, 10.28], [1.66, 6.222, 10.271], [4.642, 0.814, 10.295], [0.006, 3.582, 10.339], [3.142, 8.973, 10.36], [1.679, 4.429, 11.729], [4.736, 4.539, 11.839], [0.093, 1.705, 11.888], [3.141, 6.894, 11.948], [4.275, 10.191, 11.927], [0.726, 9.505, 12.433], [2.261, 0.776, 12.832], [5.224, 7.801, 12.922], [0.101, 3.609, 13.55], [3.12, 4.925, 13.611], [0.771, 6.188, 13.692], [3.956, 2.337, 13.678], [5.341, 0.256, 13.908], [2.114, 8.209, 13.963], [0.935, 1.611, 14.87], [3.999, 6.886, 14.873], [3.034, 10.238, 14.916], [6.109, 8.946, 15.074], [4.938, 4.242, 15.527], [1.816, 4.267, 15.579], [3.209, 2.293, 15.922], [0.059, 6.233, 15.951], [5.071, 0.796, 16.544], [1.928, 7.699, 16.598], [4.236, 8.922, 16.606], [1.187, 10.364, 16.567], [3.173, 5.594, 17.083], [0.073, 2.923, 17.075], [1.918, 1.539, 17.864], [5.004, 6.961, 17.893], [0.874, 4.987, 18.18], [3.988, 3.534, 18.159], [2.888, 9.674, 18.487], [5.99, 9.603, 18.437], [1.145, 7.617, 18.894], [4.257, 0.906, 18.872], [2.919, 6.179, 19.852], [6.027, 2.349, 19.811], [2.13, 3.621, 19.77], [5.218, 4.907, 19.774]]}}], "run_times": ["structure search with the learned potential PET-MAD (200 atoms): 572 s on 16 vCPUs (Intel Xeon).", "r²SCAN relaxation in our DFT code (200 atoms): 291 s on 16 vCPUs (Intel Xeon).", "r²SCAN single point in our DFT code (200 atoms): 779 s on 16 vCPUs (AMD EPYC)."]}